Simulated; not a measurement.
{"formula": "Cu4ZrSe4", "space_group": "I-42m", "property": "refractive index and optical absorption", "method": {"name": "r²SCAN by independent particles, moved to HSE06's gap, without excitons, local fields, phonons or spin–orbit coupling", "program": "dft", "known_error": "In our tests on 54 crystals with direct gaps over 1.2 eV, it missed the refractive index measured below the gap by 3% on average, while Abbe numbers were about a quarter too high, and absorption near the edge was often only half the measured."}, "notes": ["The onsets share the error of HSE06's gap. In our tests on nine compounds of Cu with an early transition metal, HSE06 was usually too wide, by 0.3 eV on average, and in two such oxides of Ag it was within 0.25.", "The remaining notes are on the crystal's structure and ground state.", "r²SCAN puts Cu's and Ag's filled d levels too high, so such a compound's gap is typically 0.6 to 1.1 eV too narrow, and can close."], "values": {"refractive_index_at_long_wavelengths": 2.8, "electronic_permittivity": 7.85, "refractive_index_at_589_nm": 3.11, "refractive_index_at_589_nm_by_polarisation": {"across c": 3.1, "along c": 3.12}, "birefringence_at_long_wavelengths": 0.013, "birefringence_at_589_nm": 0.017, "abbe_number": null, "onset_of_direct_absorption_at_1_per_μm_eV": 2.55, "onset_above_band_gap_eV": 0.03, "onset_of_direct_absorption_at_10_per_μm_eV": 3.1, "direct_absorption_at_589_nm_per_μm": 0, "efficiency_of_an_ideal_solar_cell_0.5_μm_thick_by_direct_absorption_percent": 11.3}, "structure": {"cell": {"a": 5.722, "c": 11.45}, "sites": [["Cu", "4c", 0, 0.5, 0], ["Cu", "4e", 0, 0, 0.2463], ["Zr", "2a", 0, 0, 0], ["Se", "8i", 0.2439, 0.2439, 0.3722]], "relaxed_in": "r²SCAN", "starting_structure": "a calculated one from the Alexandria database"}, "ground_state": {"method": "r²SCAN", "program": "dft", "energy_above_hull_meV_per_atom": 53, "magnetic_order": "none"}, "notes_on_the_results": {"notes": ["Every transition is moved up by 0.90 eV, which makes the least direct gap 2.54 eV, as in HSE06. That is also its band gap, to within 0.02 eV.", "The transition across r²SCAN's least direct gap, at Γ, is allowed: its Kane energy 2|p|²/m is 2.41 eV, as a mean over polarisations (3.6 across c and 0.00 along c). That is summed over the 2 transitions within about 0.03 eV of the lowest. Another strong transition lies only 0.10 eV higher, and isn't counted.", "Some polarisation reaches 1 per μm at 2.54 eV, and at 2.64 eV all of them do, a spread of 0.10 eV. By axis, it is first reached at 2.54 eV across c and 2.64 eV along c.", "Up to 10 eV, the mean ε₂, smoothed, has peaks of 15 at 4.0 eV, 8.6 at 7.2 eV and 7.0 at 9.2 eV.", "The mean index rises by 0.4148 from 656 to 486 nm, for an Abbe number of 5.1, which doesn't count, since the crystal absorbs at or near those wavelengths.", "Sunlight (AM1.5G) offers 5.9 mA/cm² above the band gap of 2.52 eV, of which a film 500 nm thick on a mirror, with no reflection at its front, absorbs 5.5. With only the radiative loss of a perfect absorber with that gap, a film's efficiency would be 11.3%."]}, "run_times": {"this_property": ["HSE06 single point with band energies, 2 runs (9 atoms, 75 k-points): 38 s (bands at 1 k-point) and 40 s (bands at 4 k-points) on 16 vCPUs (AMD EPYC).", "r²SCAN single point with independent-particle optics, 2 runs (9 atoms, 5×5×5 k-mesh): 27 s (1 k-point for the optics, 21 empty bands) and 3.0 min (42 empty bands) on 4 vCPUs (AMD EPYC).", "Together these used 34 vCPU-minutes."]}}